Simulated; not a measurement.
{"formula": "CaMgSi2O6", "space_group": "C2/c", "property": "point defect", "of": {"defect": "N on O's site", "site": ["O", "8f", 0.1494, 0.0174, 0.0028]}, "method": {"name": "r²SCAN supercell at one k-point, searched from several starting structures in PBEsol, relaxed in VASP, given its energies by single points in our DFT code, corrected for its size, and set against HSE06's band edges", "program": "VASP 6.6.1 for the supercells' structures, with our DFT code for their energies, our DFT code for the band edges and the permittivity, and pydefect 0.10.1 for the correction", "known_error": "Twenty-four acceptors' levels were 0.26 eV from measured ones on average, and mostly too deep; formation energies were 0.5 eV off for Schottky and Frenkel pairs, nearly all in halides, and a like calculation of neutral oxygen vacancies was 0.8 eV off. All those tests but the oxygen vacancies' had VASP's energies for the supercells, and not our DFT code's. The cells weren't relaxed again in our DFT code, which would usually change the energies only slightly. A capture's relaxation and emission peak are more sensitive to that."}, "notes": ["The remaining notes are on the crystal's structure and ground state.", "The gap in r²SCAN is typically 20 to 30% too narrow, by our tests."], "caution": "The crystal's structure or ground state is in some doubt; see the notes after the results.", "structure": {"cell": {"a": 9.759, "b": 8.907, "c": 5.26, "beta": 105.98}, "sites": [["Ca", "4e", 0, 0.1993, 0.25], ["Mg", "4e", 0, 0.5913, 0.25], ["Si", "8f", 0.2136, 0.0935, 0.7691], ["O", "8f", 0.1157, 0.4123, 0.1425], ["O", "8f", 0.1382, 0.2505, 0.6798], ["O", "8f", 0.1494, 0.0174, 0.0028]], "relaxed_in": "r²SCAN", "starting_structure": "a measured one from the Crystallography Open Database"}, "values": {"host_band_gap_eV": 7.01, "stable_charges": [3, 2, 1, 0, -1], "transition_levels": [{"charges": "+3/+2", "above_valence_band_eV": null, "below_conduction_band_eV": null}, {"charges": "+2/+1", "above_valence_band_eV": 0.87, "below_conduction_band_eV": 6.14}, {"charges": "+1/0", "above_valence_band_eV": null, "below_conduction_band_eV": null}, {"charges": "0/-1", "above_valence_band_eV": 2.21, "below_conduction_band_eV": 4.79}], "formation_energy_with_fermi_level_at_valence_band_top_eV": {"+3": null, "+2": 0.38, "+1": null, "0": 2.36, "-1": 4.58}, "formation_energy_with_fermi_level_in_mid_gap_eV": 1.07, "growth_for_these_energies": {"favours_the_defect": "most", "chemical_potentials_from_elements_at_0_K_eV": {"N": -1.03, "O": -3.9}, "in_equilibrium_with": ["N₂ gas at 1000 K and 1 bar", "solid Mg₂SiO₄ from the Materials Project", "solid CaMgSiO₄ from the Materials Project", "solid CaSi₂O₂N₂ from the Materials Project"]}, "unpaired_electrons": {"+3": null, "+2": 1, "+1": null, "0": 1, "-1": 0}, "capture_of_a_carrier": {"charge_before": 0, "captures": "electron", "zero_phonon_line_eV": 4.79, "relaxation_energy_eV": 1.47, "mean_phonon_energy_meV": 79, "huang_rhys_factor": null, "classical_barrier_to_nonradiative_capture_eV": null, "emission_peak_if_radiative_eV": 3.32, "emission_width_at_300_K_eV": 0.84}}, "ground_state": {"method": "r²SCAN", "program": "our DFT code", "energy_above_hull_meV_per_atom": 0, "magnetic_order": "none"}, "notes_on_the_results": {"notes": ["Charges from +3 to −1 were calculated, in a supercell of 80 atoms whose images lie 9.8 Å apart. There, at one mean-value k-point, away from Γ, VASP relaxed 18 defect structures with PBEsol, and then, with r²SCAN, the best at each charge that the defect held. A relaxation stops, often at its first step in the second functional, once it is predicted to gain under 4 meV more in the first or 8 meV in the second, and that gain is counted. One that runs out of steps may have up to 50 meV left. The size correction (after Kumagai and Oba) uses a static permittivity of 7.3 to 9.5 by axis. Of three sites it is on the one that is lowest at a charge of −1, by 1.34 and 1.39 eV in PBEsol. Its other charges were started only there, and on another site its levels may differ.", "Aligned by the mean electrostatic potential, HSE06's valence-band top lies 0.84 eV below r²SCAN's, and its conduction-band bottom 0.22 eV above r²SCAN's, whose gap is 5.95 eV with the supercell's settings. Unless it is said below, a deep level stays put while those edges move, so its depth changes by that edge's shift.", "The formation energies and levels are from single points in our DFT code with r²SCAN, at the same k-point, on the structures that VASP relaxed: the perfect cell's and the defect's at charges of +3, +2, +1, 0 and −1. The elements' energies are our DFT code's too, as the chemical potentials are. The structures, the spins, the orbitals that decide which states count and the relaxation that follows a capture are VASP's. So are r²SCAN's own gap and band edges above, and the energy by which the perfect crystal traps a carrier, which therefore compares only roughly with the energies here.", "At a charge of −1, it has 2 Si at 1.67 Å and 2 Ca at 2.47 Å, where O had 2 Si at 1.68 Å and 1 Ca at 2.56 Å. At a charge of 0, with one unpaired electron and 70% of the atoms' spin on one N, it has 2 Si at 1.74 Å and 1 Ca at 2.59 Å, where O had 2 Si at 1.68 Å and 1 Ca at 2.74 Å. At a charge of +1, it has 1 O at 1.55 Å and 2 Si at 1.82 Å, where O had 2 Si at 1.68 Å, and lies 0.9 Å off the site. At a charge of +2, with one unpaired electron and 89% of the atoms' spin on one O and one N, it has 1 O at 1.32 Å and 2 Si at 1.73 to 1.79 Å, where O had 2 Si at 1.68 Å, and one Si atom has moved 1.3 Å off its site. At a charge of +3, it has 1 O at 1.24 Å and 2 Si at 1.82 Å, where O had 2 Si at 1.68 Å, and lies 0.5 Å off the site, and one O atom has moved 1.6 Å towards the defect's site.", "At a charge of 0 the defect can capture an electron from the conduction-band bottom, which frees 4.79 eV. The atoms then move, by 2.1 amu^½ Å in mass-weighted distance, and give 1.47 eV to phonons, so the emission peaks at 3.32 eV. Of that relaxation, 0.48 eV is the correction for the cell's size, mostly for the ions' polarisation beyond it. The motion and its forces are only those within the cell. By the forces that set off that motion, the phonons' mean energy is 79 meV. That makes the band 0.80 eV wide at half its height in the cold, and 0.84 eV at 300 K. The classical barrier to capture and the Huang–Rhys factor are too sensitive to the small forces that were left on the initial structure to be given. Any error in HSE06's gap passes into these energies. Stiff modes rule the phonons' mean energy, so a Huang–Rhys factor made from it would be a lower bound. In our tests in GaN, this method's emission peaks were 0.15 to 0.9 eV too low.", "N₂ and O₂ are taken as no richer than at 1000 K and 1 bar, and all else is at 0 K. With the Fermi level near enough to the valence-band top, or less than 2.43 eV below the conduction-band bottom, its energy is below zero, so it would form until it had pushed the Fermi level back.", "The size correction reaches 2.1 eV, so the energy at a charge of +3 is less sure. The level (+3/+2) lies inside r²SCAN's own valence band, and would leave the gap if it moved with that edge to HSE06's. By this method, the last hole at a charge of +3 and +2 is bound hardly more deeply, if at all, than one that traps itself in the perfect crystal, which gains 0.91 eV with its self-interaction avoided. So it may belong or pass to the host, and those charges may not be stable. The charge +1 came out stable by no more than this method's error, so it may not be stable at all. Only the nearest neighbours are listed, so longer bonds may be left out. HSE06 often makes so wide a gap too narrow, by a few tenths of an eV or, in the widest, by over 2 eV, so levels may lie further from one edge or both than is given, and one just inside the true gap may be missed. The edges' error also passes into the formation energies of charged states, and of those with a shallow or localised carrier.", "With two or more holes, this defect may have a lower structure than the search found, since the atoms around it can then bond or move in more ways than were tried. So the values that this is likeliest to change aren't given, and the others are for the structures that were found.", "The remaining notes are on the crystal's structure and ground state.", "Learned potentials relaxed some other structures of this formula and put them higher, and DFT didn't calculate them, so one may still be lower."]}, "run_times": {"this_property": ["Our DFT code, r²SCAN single point, 7 runs: from 6 s (20 atoms, 45 k-points) to 43 s (80 atoms, 1 k-point, spin-polarised, charged cell) on 4 vCPUs, summing to 2.4 min.", "Our DFT code, HSE06 single point (20 atoms, 30 k-points): 35 s on 16 vCPUs (AMD EPYC).", "Our DFT code, r²SCAN single point with band energies (20 atoms, 90 k-points, bands at 4 k-points): 21 s on 4 vCPUs (AMD EPYC).", "Our DFT code, r²SCAN DFPT Γ-point phonons, permittivity and Born charges with their ground state (20 atoms, 45 k-points, further k-points of its own for the field's response): 82 s on 16 vCPUs (Intel Xeon).", "pydefect, finite-size charge corrections, 21 runs: 2 to 4 s each on 4 vCPUs (AMD EPYC), summing to 64 s.", "Its runs, timed or not, include those on the perfect crystal, and any on an element, but not those behind its hull of competing phases."]}}